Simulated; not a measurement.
{"material": "amorphous La₁O₁.₀₉N₀.₂₇ on GaN", "family": "amorphous insulators on GaN and silicon carbide", "design": {"channel": "GaN", "host": "La", "guest": null, "share": 0.3, "nitrogen": 0.2}, "what": "band alignment of amorphous La₁O₁.₀₉N₀.₂₇ on GaN(0001)", "method": "The line-up is the mean of 10 stacks in r²SCAN, and the insulator's edges are the median of 6 vibrating cells in dielectric-dependent PBE0. All were quenched with the learned potential PET-MAD. The channel's edges are HSE06's, with spin–orbit coupling. The code is our DFT code, but for the channel's lattice and spin–orbit shift and the permittivity, which are VASP's. The interfaces are abrupt, with no interlayer. A stack has a gap if r²SCAN gives it over 0.3 eV at its one k-point. The others are averaged in, and the barriers are unsound if they are the majority. The optical permittivity is from r²SCAN in VASP.", "check_against_measurements": {"summary": "Barriers for holes were compared with 18 photoemission values from three groups, mostly of simple oxides on GaN. A change of insulator within one group's values was 0.63 eV off, against 1.03 eV for predicting no change, but among the metal oxides alone it was hardly better than predicting no change. Barriers for electrons failed the same check (1.6 eV off, no better than no change), and oxynitrides, the interface's own dipole and the other properties are unchecked.", "properties": {"barrier for holes": {"bar": "missed, with an error in a change of 0.63 eV, where 0.5 was allowed and predicting no change gives 1.03", "least_change_taken_as_resolved": "0.65 eV"}}, "failed": {"barrier for electrons": "an error in a change of 1.63 eV, against a bar of 0.50 and 1.60 for predicting no change"}}, "known_limit": "Against 12 measured cases on GaN and SiC, ten of this method's conduction edges were within about 0.8 eV, as often high as low. MgO's was about 3 eV too low, and that of an oxide of Al and Ti 1.5 eV too high. So a change in the barrier for electrons between insulators was no better than predicting none.", "caveats": ["By our own rule, a cell is partly crystallised if its cations' strongest Bragg peak is over half a perfect crystal's. Glassy ones have 0.15 to 0.4 of it, and some lie between.", "The hybrid's gaps of these glasses can miss those of real films by about 2 eV either way. Silica's is 9.9 eV against a measured 8.9 (Afanas'ev and Stesmans, 2000), and MgO's barriers on GaN are 2.3 eV for holes and 0.1 for electrons, against a measured 1.2 and 2.8 (Supardan and colleagues, 2019)."], "against_photoemission": "This very pair wasn't compared. In the check's La₂O₃ on GaN, the barrier for holes is 0.97 eV below one group's measured value. Nitrogen moves the valence edge, and this design may miss by another amount.", "percent_of_stacks_with_a_gap": 100.0, "channel_gap_ev": 3.154, "values": {"electron_barrier_ev": 0.78, "hole_barrier_ev": -0.727, "insulator_gap_ev": 3.207, "density_g_cm3": 5.848, "optical_permittivity": 4.735}, "standard_errors_of_sampling": {"electron_barrier_ev": 0.132, "hole_barrier_ev": 0.126, "insulator_gap_ev": 0.073, "density_g_cm3": 0.071, "optical_permittivity": 0.062}, "partly_crystallised_but_counted_with_the_rest": {"stacks": "2 of 10", "cells_of_the_glass": "1 of 6"}, "definitions": "The barrier for holes is the channel's valence edge less the insulator's, and that for electrons is the insulator's conduction edge less the channel's. By our own rule, the glass's valence edge passes over one filled level for every 20 anions, which in oxides usually puts it 0.2 to 0.7 eV under the highest, and with nitrogen can put it further. Its conduction edge passes over up to as many empty levels that are spread over fewer than ten atoms.", "run_times": ["r²SCAN and HSE06 on the channel's crystal in our DFT code (4 atoms): 11 s on 16 vCPUs (Intel Xeon).", "melt, quench and vibrations of the glass with PET-MAD, 6 runs (92 atoms): 1,346 to 2,414 s each on 4 vCPUs (AMD EPYC).", "r²SCAN relaxation of the glass in our DFT code, 6 runs (92 atoms): 142 to 926 s each on 16 vCPUs (AMD EPYC, Intel Xeon).", "levels of the glass in our DFT code, once with HSE06 and twice with dielectric-dependent PBE0, 6 runs (92 atoms): 283 to 610 s each on 16 vCPUs (AMD EPYC, Intel Xeon).", "melt and quench of the insulator on the channel with PET-MAD, 10 runs (273 atoms): 630 to 2,252 s each on 16 vCPUs (AMD EPYC, Intel Xeon).", "r²SCAN relaxation of the stack in our DFT code, 10 runs (363 atoms): 687 to 2,094 s each on 16 vCPUs (AMD EPYC, Intel Xeon)."]}